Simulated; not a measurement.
{"formula": "CuMgPu2O8", "space_group": "Cmmm", "property": "band gap", "method": {"name": "HSE06, without phonons or spin–orbit coupling", "program": "dft", "known_error": "We have no test on such magnets, and in our tests on four magnetic dioxides of actinides HSE06 missed the measured gap by 0.3 eV on average."}, "notes": ["The least direct gap is taken within one spin.", "HSE06's band edges were sought on its k-mesh, at points where the ground state's bands lie at or near their edges, and where its own levels pointed to a narrower gap. So a place that symmetry doesn't fix is usually taken from those bands, and is only rough.", "HSE06 can hold up moments and open a false gap in a compound of more than divalent copper that is really a metal.", "Spin–orbit coupling, which is left out, splits a partly filled f shell, and may change this gap markedly.", "Coordinates of k are in the reciprocal axes of the conventional cell.", "The remaining notes are on the crystal's structure and ground state.", "A partly filled 5f shell has several states in r²SCAN, and a calculation can end in one that is up to 0.1 eV per atom above the lowest, with another gap and another ranking of the magnetic orders.", "r²SCAN puts the filled 5f levels of plutonium too high and the empty ones too low, so the real gap may be much wider than r²SCAN's, as it was by 1.5 to 2 eV in our tests of three dioxides.", "r²SCAN can choose the wrong magnetic order, or give one to a crystal that really has none."], "caution": "The crystal's structure or ground state is in some doubt; see the notes after the results.", "structure": {"cell": {"a": 6.472, "b": 6.465, "c": 6.937}, "sites": [["Cu", "2a", 0, 0, 0], ["Mg", "2d", 0, 0, 0.5], ["Pu", "4l", 0, 0.5, 0.2505], ["O", "4i", 0, 0.295, 0], ["O", "4j", 0, 0.3041, 0.5], ["O", "8o", 0.2072, 0, 0.253]], "relaxed_in": "r²SCAN", "starting_structure": "a calculated one from the Alexandria database"}, "values": {"band_gap_eV": 2.16, "gap_type": "indirect", "valence_top_at": "near k = (0.5, 0.5, 0.4)", "conduction_bottom_at": "zone-boundary point k = (1, 0, 0.5)", "least_direct_gap_eV": 2.26, "least_direct_gap_at": "zone-boundary point k = (1, 0, 0.5)", "band_gap_with_spin_orbit_eV": null}, "ground_state": {"method": "r²SCAN", "program": "dft", "energy_above_hull_meV_per_atom": 49, "band_gap_eV": 0.14, "band_gap_with_spin_orbit_eV": 0.14, "magnetic_order": "ferrimagnetic", "kind_of_order_is_decided_in_this_method": false}, "notes_on_the_results": {"notes": ["Both edges belong to the majority spin.", "HSE06 with spin–orbit coupling isn't set up here for magnets. The change that the coupling makes in r²SCAN would leave a gap of 2.16 eV, but what it does to this partly filled shell there needn't hold in HSE06.", "The remaining notes are on the crystal's structure and ground state.", "The ground state's moments on plutonium are the spins alone, without the orbital moments that spin–orbit coupling brings. The real moments on plutonium, and their order, may be quite different, or they may vanish.", "The magnetic order is undecided, since the lowest states are too close to rank with confidence.", "The gap depends on the order: in r²SCAN and on the same k-points, another state, with opposed spins and no net moment, has a gap that is 0.43 eV wider.", "A distortion to a lower symmetry strains the crystal by up to 0.7% and shifts atoms by up to 0.08 Å, which is averaged out in the structure that is given."]}, "run_times": {"this_property": ["HSE06 single point with band energies, 2 runs (12 atoms, 60 k-points, bands at 10 k-points, spin-polarised): 3.6 to 4.1 min each on 16 vCPUs (AMD EPYC).", "PBEsol+U single point, 2 runs (12 atoms, 24 k-points, spin-polarised): 20 to 44 s each on 4 vCPUs.", "PBEsol+U search for the lowest filling of the orbitals (12 atoms, 24 k-points, spin-polarised, light settings): 2.6 min on 4 vCPUs (Intel Xeon).", "Together these used 2.3 vCPU-hours."]}}